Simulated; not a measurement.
{"formula": "MnCoSi", "space_group": "Pnma", "property": "a calculation that gave no result", "of": {"calculation": "a search for hops in a learned potential", "settings": {"ion": "Co", "by": "vacancy"}}, "method": {"name": "a search for hops in a learned potential, for the crystal as relaxed in r²SCAN", "program": "UPET 0.3.1, and the DFT code"}, "notes": ["The remaining notes are on the crystal's structure and ground state.", "r²SCAN can give a metal moments that are too large, or that the real one lacks, and can choose the wrong order.", "r²SCAN's large moments on Mn made several metals' volumes over 5% too large in our tests."], "structure": {"cell": {"a": 5.764, "b": 3.705, "c": 6.743}, "sites": [["Mn", "4c", 0.0165, 0.25, 0.1872], ["Co", "4c", 0.1615, 0.25, 0.5581], ["Si", "4c", 0.2757, 0.25, 0.8784]], "relaxed_in": "r²SCAN", "starting_structure": "a measured one from the Crystallography Open Database"}, "ground_state": {"method": "r²SCAN", "program": "dft", "energy_above_hull_meV_per_atom": 0, "magnetic_order": "ferromagnetic"}, "notes_on_the_results": {"notes": ["No barrier is given for Co by vacancies, since the lowest path that was found between Co's own sites needs a hop of 2.74 Å, while Si's lie 2.24 Å from them, so that a cycle of jumps through those, which isn't tried, may be lower. So DFT had no sound path to calculate. The search ran in the learned potential PET-OMat, in a supercell of 48 atoms that repeats every 8.9 Å, with the crystal's lattice held. The vacancy and its saddles were then relaxed again in a cell of 288 atoms (15.3 Å), whose energies are given. Energies are counted from the vacancy's lowest form. The lowest hops are one of 2.74 Å, with its saddle at 2.47 eV; one of 3.71 Å along b, at 3.57 eV; one of 3.87 Å in the ac plane, at 3.62 eV; one of 4.39 Å, at 4.45 eV; one of 5.36 Å, at 4.92 eV. Of 7 candidate hops, all were followed to a saddle. As the potential relaxes them, without DFT, the hops that it followed to a saddle cross the crystal along b at 2.47 eV, which fails a check and may be far off. That figure doesn't count as a value. Every barrier, place, length and energy here, but the perfect crystal's, comes from structures that the learned potential relaxed and DFT didn't. Within one search, any second potential only recalculates the energies, with no atom moved, and its figures aren't given here."]}, "run_times": {"this_calculation": ["The learned potential PET-OMat, relaxations and nudged elastic bands for a vacancy's hops, then single points of the smaller cell in MACE-MPA-0 (47 atoms, at least 7 paths, minima and saddles relaxed again with 287 atoms): 4.0 min on 16 vCPUs (AMD EPYC)."]}}